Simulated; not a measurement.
{"formula": "MgPSeS2", "space_group": "C2/m", "property": "band gap under pressure", "method": {"name": "r²SCAN+rVV10, from cells of slightly less and more volume with the shape and atoms relaxed, at 0 K", "program": "dft", "known_error": "In our tests of r²SCAN on nine mostly stiff crystals without moments, the gap's dE/d ln V was on average 1.0 eV from the measured one and its dE/dP 7 meV per GPa, though a soft crystal's error per GPa can be many times that."}, "notes": ["Its molecules, chains or layers are only weakly bound to one another, so the modulus, and any slope per GPa, is rough.", "The remaining notes are on the crystal's structure and ground state.", "The gap in r²SCAN+rVV10 is typically 20 to 30% too narrow, by our tests."], "values": {"gap_slope_with_pressure_meV_per_GPa": -50.8, "gap_slope_with_log_volume_eV": 1.15, "least_direct_gap_slope_with_log_volume_eV": 1.07, "hydrostatic_bulk_modulus_GPa": 22.6}, "structure": {"cell": {"a": 6.222, "b": 10.607, "c": 6.987, "beta": 106.26}, "sites": [["Mg", "4g", 0, 0.1696, 0], ["P", "4i", 0.4397, 0, 0.836], ["Se", "4i", 0.2545, 0, 0.2606], ["S", "8j", 0.2409, 0.3385, 0.239]], "relaxed_in": "r²SCAN+rVV10", "starting_structure": "a calculated one from the Open Quantum Materials Database"}, "ground_state": {"method": "r²SCAN+rVV10", "program": "dft", "energy_above_hull_meV_per_atom": 5, "band_gap_eV": 2.8, "magnetic_order": "none"}, "notes_on_the_results": {"notes": ["With 2% less and more volume (steps of 0.02 in ln V), and the shape and atoms relaxed, the pressure changes by +0.50 and −0.41 GPa, which is a bulk modulus of 22.6 GPa. Each 1% of volume changes a by 0.15%, b by 0.15% and c by 0.63%, and the angles too.", "The r²SCAN+rVV10 gap changes by −25 meV when squeezed and by +21 meV when stretched, so dE/d ln V is 1.15 eV and dE/dP is −50.8 meV per GPa.", "The least direct gap changes by −24 meV when squeezed and by +19 meV when stretched, so its dE/d ln V is 1.07 eV and its dE/dP is −47.4 meV per GPa."]}, "run_times": {"this_property": ["r²SCAN+rVV10 relaxation in a fixed cell, 9 runs (10 atoms, 180 k-points): from 7 s (1 step) to 51 s (6 steps) on 16 vCPUs, summing to 2.8 min.", "r²SCAN+rVV10 single point with band energies, 3 runs (10 atoms, 45 k-points, bands at 63 k-points): 7 to 12 s each on 16 vCPUs, summing to 29 s.", "Together these used 52 vCPU-minutes."]}}